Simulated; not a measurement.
{"formula": "La2AuGa", "space_group": "P2_1/m", "property": "orbital make-up of the electronic states", "method": {"name": "r²SCAN, with Löwdin's projections of the states", "program": "our DFT code", "known_error": "In our tests on 61 crystals, our DFT code and VASP agreed within 0.05 eV on a centre and 1 point on a share nine times in ten, but another choice of orbitals often changes a share by 10 to 60% of itself, and typically moves a centre by 0.1 eV, or by 0.3 for an early metal's d and 0.7 for a metal's p."}, "notes": ["Our DFT code projects the states on free atoms' orbitals, made orthogonal by Löwdin's method, and our own script averages over energy, so counts and shares are approximate.", "A shell's centre is the mean energy of the middle 80% of its filled states, over all its element's atoms, and its marks are the means around their 10% and 90% points. Its count includes its share of the bonds, so a formally empty shell has one too.", "Energies are from the Fermi level, and states are counted down to −12 eV, or −17 for La 5d, Ga 4s and Ga 4p. A shell may have gaps between its marks, so its centre is a mean and needn't be a level. Weight in a distant band can pull a mark far out, and the centre too.", "Densities of states are of both spins, and are converged to about 5%, except beside narrow peaks and in dips. Those at the Fermi level are averaged over about 0.1 eV, so beside a steep edge they take in its tail.", "The rest of the states lies in shells that aren't named, such as most elements' outer s, or in no orbital, as between the atoms. Most metals' empty p shells aren't projected on, so their neighbours' counts and shares take in part of that weight.", "The d shell of La is wide enough to take in part of the neighbours' states, so its weight in the filled states and at the Fermi level can be too high.", "The f shell of La is empty in the free atom, so its count is mixed in from other states, and its weight in the filled states and at the Fermi level depends much on the projection.", "These states are calculated without spin–orbit coupling, which would split Au 5d."], "values": {"filled_shells": {"La 5d": {"electrons_per_atom": 2.0, "centre_eV": -1.91, "lower_mark_eV": -5.5, "upper_mark_eV": -0.2}, "La 4f": {"electrons_per_atom": 0.1, "centre_eV": -1.44, "lower_mark_eV": -5.0, "upper_mark_eV": -0.1}, "Au 5d": {"electrons_per_atom": 9.5, "centre_eV": -4.99, "lower_mark_eV": -5.3, "upper_mark_eV": -4.5}, "Ga 4s": {"electrons_per_atom": 1.3, "centre_eV": -5.79, "lower_mark_eV": -6.9, "upper_mark_eV": -3.2}, "Ga 4p": {"electrons_per_atom": 2.4, "centre_eV": -1.24, "lower_mark_eV": -4.4, "upper_mark_eV": -0.2}}, "states_at_the_fermi_level_per_eV_per_atom": 0.74, "mean_states_per_eV_per_atom_in_ranges_from_the_fermi_level": {"−1.5 to 0 eV": 0.85, "−0.3 to 0 eV": 0.98, "0 to 0.3 eV": 0.89, "0 to 1.5 eV": 0.98}, "shares_at_the_fermi_level_percent": {"La 5d": 57, "Ga 4p": 22, "La 4f": 7, "Au 5d": 3, "Ga 4s": 1, "the rest": 11}, "states_at_the_fermi_level_per_eV_per_atom_of_its_element": {"La 5d": 0.84, "La 4f": 0.098, "Au 5d": 0.081, "Ga 4s": 0.027, "Ga 4p": 0.65}}, "structure": {"cell": {"a": 6.12, "b": 4.605, "c": 8.599, "beta": 111.69}, "sites": [["La", "2e", 0.1961, 0.25, 0.4214], ["La", "2e", 0.7131, 0.25, 0.9364], ["Au", "2e", 0.1473, 0.25, 0.7899], ["Ga", "2e", 0.6232, 0.25, 0.2912]], "relaxed_in": "r²SCAN", "starting_structure": "a calculated one from the Alexandria database"}, "ground_state": {"method": "r²SCAN", "program": "our DFT code", "energy_above_hull_meV_per_atom": 59, "magnetic_order": "none"}, "notes_on_the_results": {"notes": ["Within 1.5 eV of the Fermi level the density of states, per eV and atom and averaged over about 0.1 eV, is highest (1.44) at +0.70 eV. It stays above half of that from +0.08 to +1.03 eV. Within 1.5 eV of the Fermi level it is lowest (0.53) at the lower end of that range."]}, "run_times": {"this_property": ["Our DFT code, r²SCAN single point with density of states (8 atoms, 240 k-points, 1,512-point k-mesh for the density of states): 43 s on 16 vCPUs (AMD EPYC)."]}}